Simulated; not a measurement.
{"formula": "BaCu2Zn9", "space_group": "I4_1/amd", "property": "relaxed structure and formation energy", "method": {"name": "r²SCAN", "program": "dft", "known_error": "On alloys and other crystals with few anions or none in our tests, it missed measured formation enthalpies by 0.05 eV per atom and volumes by 1.5% on average. Its competing phases and elements may have used any of our builds. Put on one zero, their energies agreed within 0.13 meV per atom in nine of ten, but about one magnetic run in fifty ended in another state."}, "notes": ["A learned potential took the relaxation's first steps, and DFT finished it. No distortion of lower symmetry was looked for, except any that an order of spins or orbitals brings, so the crystal may be unstable against one.", "The hull is built from a list of measured and predicted phases of these elements, in the same method. Most of those were relaxed by a learned potential and then loosely by DFT, which in a few left the potential's cell as it was.", "In our tests the cohesive energies of 22 transition metals missed by 0.4 eV per atom on average, and a compound carries its elements' errors in proportion.", "The states at the Fermi level are averaged over about 0.1 eV.", "A label such as Zn1 counts that element's sites, in the structure's order.", "The formation energy is relative to bcc Ba, fcc Cu and hcp Zn.", "Our list of phases has no other structure of this formula, so none was compared."], "values": {"formation_energy_eV_per_atom": -0.194, "energy_above_hull_meV_per_atom": 10, "cohesive_energy_eV_per_atom": 2.12, "band_gap_eV": 0.0, "states_at_fermi_level_per_eV_per_atom": 0.3, "unenhanced_sommerfeld_coefficient_mJ_per_K2_per_mol_of_atoms": 0.7, "density_g_per_cm3": 7.35, "volume_Å3_per_atom": 16.06, "magnetic_order": "none", "dimensions_of_bonding": 3, "is_polar": false, "nearest_neighbours_Å": {"Cu–Zn": 2.52, "Ba–Zn": 3.36}, "neighbours": {"Ba": "18 Zn (8 at 3.36, 8 at 3.42 and 2 at 3.43 Å) and 4 Cu at 3.69 Å", "Cu": "10 Zn (4 at 2.52, 4 at 2.59 and 2 at 2.79 Å) and 2 Ba at 3.69 Å", "Zn1": "4 Cu at 2.79 Å, 8 Zn at 2.83 Å and 2 Ba at 3.43 Å", "Zn2": "2 Cu at 2.52 and 2.59 Å, 8 Zn at 2.63 to 2.83 Å and 2 Ba at 3.36 and 3.42 Å"}, "lowest_mixture_of_other_formulas": [{"formula": "BaCu4Zn9", "space_group": "I4/mcm", "share_of_atoms": 0.583, "formation_energy_eV_per_atom": -0.185, "structure_is_from": "Alexandria"}, {"formula": "BaZn13", "space_group": "Fm-3c", "share_of_atoms": 0.292, "formation_energy_eV_per_atom": -0.216, "structure_is_from": "the Materials Project"}, {"formula": "BaZn5", "space_group": "Cmcm", "share_of_atoms": 0.125, "formation_energy_eV_per_atom": -0.26, "structure_is_from": "the Materials Project"}], "energy_above_that_mixture_meV_per_atom": 10}, "structure": {"origin_choice": 2, "cell": {"a": 10.604, "c": 6.854}, "sites": [["Ba", "4a", 0, 0.75, 0.125], ["Cu", "8d", 0, 0, 0.5], ["Zn", "4b", 0, 0.25, 0.375], ["Zn", "32i", 0.1244, 0.0441, 0.1949]], "relaxed_in": "r²SCAN", "before_relaxation": {"source": "a calculated one from the Alexandria database", "space_group": "I4_1/amd", "origin_choice": 2, "cell": {"a": 10.772, "c": 6.943}, "sites": [["Ba", "4a", 0, 0.75, 0.125], ["Cu", "8d", 0, 0, 0.5], ["Zn", "4b", 0, 0.25, 0.375], ["Zn", "32i", 0.1236, 0.0447, 0.1918]]}}, "notes_on_the_results": {"notes": ["The relaxed crystal is itself among the listed phases, one from Alexandria.", "No lower state came from starting with parallel spins."]}, "run_times": {"relaxation_and_ground_state": ["The learned potential PET-MAD, first guess at the structure, which DFT may not use (24 atoms): 18 s on 4 vCPUs (AMD EPYC).", "r²SCAN single point, 2 runs (24 atoms): 37 s (96 k-points, light settings) and 41 s (32 k-points, spin-polarised) on 4 vCPUs (Intel Xeon).", "r²SCAN single point, 3 runs (24 atoms): from 16 s (96 k-points, spin-polarised, light settings) to 28 s (256 k-points) on 16 vCPUs (Intel Xeon), summing to 66 s.", "r²SCAN relaxation (24 atoms, 96 k-points, 5 steps): 25 s on 16 vCPUs (Intel Xeon).", "r²SCAN single point with band energies (24 atoms, 160 k-points, bands at 81 k-points): 47 s on 16 vCPUs (Intel Xeon).", "Together these used 43 vCPU-minutes."]}}